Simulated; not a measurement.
{"formula": "La2Ir4GeP3", "space_group": "P-4m2", "property": "relaxed structure and formation energy", "method": {"name": "r²SCAN", "program": "our DFT code", "known_error": "On compounds other than oxides and halides in our tests, it missed measured formation enthalpies by 0.06 eV per atom and volumes by 1.6% on average. Its competing phases and elements may have used any of our builds. Put on one zero, their energies agreed within 0.13 meV per atom in nine of ten, but about one magnetic run in fifty ended in another state."}, "notes": ["A learned potential took the relaxation's first steps, and DFT finished it. No distortion of lower symmetry was looked for, except any that an order of spins or orbitals brings, so the crystal may be unstable against one.", "The values with spin–orbit coupling rest on a further run, with no atom moved. All the others leave it out. In our tests on six compounds, our DFT code and VASP differed by 0.01 eV per atom on average in the coupling's effect on the formation energy.", "The hull is built from a list of measured and predicted phases of these elements, in the same method. Most of those were relaxed by a learned potential and then loosely by DFT, which in a few left the potential's cell as it was.", "In our tests the cohesive energies of 22 transition metals missed by 0.4 eV per atom on average, and a compound carries its elements' errors in proportion.", "The states at the Fermi level are averaged over about 0.1 eV.", "A label such as Ir1 counts that element's sites, in the structure's order.", "Our list of phases has no other structure of this formula, so none was compared."], "values": {"formation_energy_eV_per_atom": -1.026, "energy_above_hull_meV_per_atom": 56, "cohesive_energy_eV_per_atom": 6.07, "band_gap_eV": 0.0, "states_at_fermi_level_per_eV_per_atom": 0.52, "unenhanced_sommerfeld_coefficient_mJ_per_K2_per_mol_of_atoms": 1.22, "density_g_per_cm3": 11.62, "volume_Å3_per_atom": 17.33, "magnetic_order": "none", "formation_energy_with_spin_orbit_eV_per_atom": -1.013, "band_gap_with_spin_orbit_eV": 0.0, "states_at_fermi_level_with_spin_orbit_per_eV_per_atom": 0.49, "dimensions_of_bonding": 3, "is_polar": false, "nearest_neighbours_Å": {"Ir–P": 2.36, "Ir–Ge": 2.43, "La–P": 3.19}, "neighbours": {"La": "6 P (4 at 3.19 and 2 at 3.20 Å), 8 Ir (4 at 3.19 and 4 at 3.27 Å) and 2 Ge at 3.20 Å [LaP₆ trigonal prism; 1 more P at 3.85 Å]", "Ir1 and Ir2": "4 P at 2.49 Å, 4 Ir at 2.96 Å and 4 La at 3.27 Å [IrP₄ tetrahedron, angles 107 to 115°]", "Ir3": "3 P (1 at 2.36 and 2 at 2.43 Å), 2 Ge at 2.43 Å and 4 La at 3.19 Å", "Ge": "4 Ir at 2.43 Å, 4 P at 2.96 Å and 4 La at 3.20 Å", "P1": "4 Ir at 2.43 Å, 4 Ge at 2.96 Å and 4 La at 3.20 Å", "P2": "5 Ir (1 at 2.36 and 4 at 2.49 Å) and 4 La at 3.19 Å"}, "lowest_mixture_of_other_formulas": [{"formula": "LaIr2P2", "space_group": "C2", "share_of_atoms": 0.75, "formation_energy_eV_per_atom": -1.153, "structure_is_from": "our own calculations"}, {"formula": "LaIr2Ge2", "space_group": "P4/nmm", "share_of_atoms": 0.25, "formation_energy_eV_per_atom": -0.869, "structure_is_from": "the Materials Project"}], "energy_above_that_mixture_meV_per_atom": 56}, "structure": {"cell": {"a": 4.191, "c": 9.866}, "sites": [["La", "2g", 0, 0.5, 0.2546], ["Ir", "1a", 0, 0, 0], ["Ir", "1b", 0.5, 0.5, 0], ["Ir", "2g", 0, 0.5, 0.625], ["Ge", "1c", 0.5, 0.5, 0.5], ["P", "1d", 0, 0, 0.5], ["P", "2g", 0, 0.5, 0.8642]], "relaxed_in": "r²SCAN", "before_relaxation": {"source": "a calculated one from the Alexandria database", "space_group": "P-4m2", "cell": {"a": 4.2, "c": 9.958}, "sites": [["La", "2g", 0, 0.5, 0.2528], ["Ir", "1a", 0, 0, 0], ["Ir", "1b", 0.5, 0.5, 0], ["Ir", "2g", 0, 0.5, 0.6268], ["Ge", "1c", 0.5, 0.5, 0.5], ["P", "1d", 0, 0, 0.5], ["P", "2g", 0, 0.5, 0.8643]]}}, "notes_on_the_results": {"notes": ["Through its 6 P, La shares faces with 2 La, edges with 2 La, 9 Ir and 2 Ge, and corners with 8 La (La–P–La 125 to 137°), 10 Ir and 4 Ge. Through their 4 P, Ir1 and Ir2 each share edges with 4 La and 4 Ir, and corners with 8 La and 8 Ir (Ir–P–Ir 115 to 123°). Through its 3 P, Ir3 shares edges with 5 La and 2 Ge, and corners with 2 La, 10 Ir (Ir–P–Ir 105 to 123°) and 4 Ge. Through its 4 P, Ge shares edges with 4 La, 4 Ir and 4 Ge, and corners with 8 La, 8 Ir and 4 Ge (Ge–P–Ge 180°).", "The formation energy is relative to double hcp La, fcc Ir, diamond Ge and black P (measured enthalpies usually start from red P or else from white P, which lies higher).", "No lower state came from starting with parallel or opposed spins."]}, "run_times": {"relaxation_and_ground_state": ["The learned potential PET-MAD, first guess at the structure, which DFT may not use (10 atoms): 15 s on 4 vCPUs (AMD EPYC).", "Our DFT code, r²SCAN single point, 12 runs: from 17 s (10 atoms, 196 k-points, light settings) to 51 s (20 atoms, 98 k-points, spin-polarised, light settings) on 4 vCPUs (Intel Xeon), summing to 6.0 min.", "Our DFT code, r²SCAN single point (20 atoms, 128 k-points, spin-polarised, light settings): 39 s on 16 vCPUs (Intel Xeon).", "Our DFT code, r²SCAN relaxation, 2 runs (10 atoms): 13 s (256 k-points, 5 steps) and 22 s (576 k-points, 4 steps) on 16 vCPUs (Intel Xeon).", "Our DFT code, r²SCAN single point with band energies (10 atoms, 256 k-points, bands at 144 k-points): 19 s on 16 vCPUs (Intel Xeon).", "Our DFT code, r²SCAN single point with density of states (10 atoms, 147 k-points, 1,176-point k-mesh for the density of states): 33 s on 4 vCPUs (Intel Xeon).", "Our DFT code, r²SCAN+SOC single point with density of states (10 atoms, 147 k-points, 1,176-point k-mesh for the density of states): 40 s on 16 vCPUs (Intel Xeon).", "Together these used 63 vCPU-minutes."]}}